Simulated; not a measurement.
{"formula": "Sr4Fe3WO12", "space_group": "P4/mmm", "property": "refractive index and optical absorption", "method": {"name": "r²SCAN+U by independent particles, moved to HSE06's gap, without excitons, local fields, phonons or spin–orbit coupling", "program": "dft", "known_error": "We have no test on magnets, and in our tests on 54 other crystals with direct gaps over 1.2 eV, it missed the refractive index measured below the gap by 3% on average."}, "notes": ["Spin–orbit coupling, which is left out, may change the gap and this spectrum.", "HSE06 can hold up moments and open a false gap in a compound that is really a metal, as many with one d electron or a mixed valence are.", "The onsets share the error of HSE06's gap. In our tests on 44 magnetic insulators of 3d metals, HSE06 missed the measured gap, mostly an edge of absorption, by 0.7 eV on average, and was usually too wide.", "The remaining notes are on the crystal's structure and ground state.", "In our tests on oxides, the gap in r²SCAN with a U missed measured ones by 0.5 eV on average, and was about as often too wide as too narrow.", "r²SCAN+U can choose the wrong magnetic order, or give one to a crystal that really has none."], "caution": "Some of these results are doubtful; see the notes after them.", "structure": {"cell": {"a": 5.522, "c": 7.943}, "sites": [["Sr", "4i", 0, 0.5, 0.2348], ["Fe", "1a", 0, 0, 0], ["Fe", "1b", 0, 0, 0.5], ["Fe", "1c", 0.5, 0.5, 0], ["W", "1d", 0.5, 0.5, 0.5], ["O", "2g", 0, 0, 0.2472], ["O", "2h", 0.5, 0.5, 0.2604], ["O", "4j", 0.2577, 0.2577, 0], ["O", "4k", 0.2563, 0.2563, 0.5]], "relaxed_in": "r²SCAN+U (U = 2.5 eV on Fe and 3 eV on W)", "starting_structure": "a guess, made by putting other elements into another crystal's structure, and relaxing or resizing it with learned potentials"}, "values": {"refractive_index_at_long_wavelengths": 2.61, "electronic_permittivity": 6.82, "refractive_index_at_589_nm": 2.01, "refractive_index_at_589_nm_by_polarisation": {"across c": 1.81, "along c": 2.48}, "birefringence_at_long_wavelengths": 0.439, "birefringence_at_589_nm": 0.671, "abbe_number": null, "onset_of_direct_absorption_at_1_per_μm_eV": 1.2, "onset_above_band_gap_eV": 0.22, "onset_of_direct_absorption_at_10_per_μm_eV": 1.55, "direct_absorption_at_589_nm_per_μm": 15, "efficiency_of_an_ideal_solar_cell_0.5_μm_thick_by_direct_absorption_percent": 24.8}, "ground_state": {"method": "r²SCAN+U", "program": "dft", "energy_above_hull_meV_per_atom": 3, "magnetic_order": "ferrimagnetic"}, "notes_on_the_results": {"notes": ["Every transition is moved up by 0.69 eV, which makes the least direct gap 1.18 eV, as in HSE06. The band gap in HSE06 is 0.98 eV, and without phonons nothing is absorbed between the two. The calculated cell is nearly 4 copies of a smaller one, whose bands it folds together, so the least direct gap here may be an indirect gap of that smaller cell.", "The transition across r²SCAN+U's least direct gap, at R in this cell's folded zone, is weak: its Kane energy 2|p|²/m is 0.77 eV, as a mean over polarisations (1.2 across c and 0.00 along c). The first transition at that point whose mean Kane energy is 1 eV or more lies 0.39 eV higher.", "Some polarisation reaches 1 per μm at 1.19 eV, and at 1.58 eV all of them do, a spread of 0.39 eV. By axis, it is first reached at 1.19 eV across c and 1.58 eV along c.", "Up to 8 eV, the mean ε₂, smoothed by 0.1 eV, has peaks of 8.2 at 1.7 eV, 5.4 at 4.8 eV and 3.5 at 6.7 eV.", "Light of 589 nm lies above the direct gap, so the index there is the real part of a complex one, which we haven't tested and which can change fast with the wavelength. The mean index rises by 0.1098 from 656 to 486 nm, for an Abbe number of 9.2, which doesn't count, since the crystal absorbs at or near those wavelengths.", "Sunlight (AM1.5G) offers 49.4 mA/cm² above the band gap of 0.98 eV, of which a film 500 nm thick on a mirror, with no reflection at its front, absorbs 39.3 by direct transitions. With only the radiative loss of a perfect absorber with that gap, a film's efficiency would be 24.8%. That is as uncertain as the absorption near the edge.", "The shift exceeds the gap that it corrects, so the strength of the absorption near the edge is uncertain. Where that absorption is strong, the index is uncertain too, even at long wavelengths. In a magnet one shift for all transitions is crude, and those within an ion's own shell, which colour many such crystals, are missing. If p, d or f levels of W form a band edge, spin–orbit coupling mixes them, which can brighten a weak or forbidden transition, though not one that parity forbids, and can shrink the spread between polarisations."]}, "run_times": {"this_property": ["HSE06 single point with band energies, 2 runs (20 atoms, 32 k-points, bands at 1 k-point, spin-polarised): 35 s each on 16 vCPUs (AMD EPYC).", "PBEsol+U single point, 2 runs (20 atoms, 18 k-points, spin-polarised): 10 s each on 4 vCPUs (AMD EPYC).", "PBEsol+U search for the lowest filling of the orbitals (20 atoms, 18 k-points, spin-polarised, light settings): 12 s on 4 vCPUs (AMD EPYC).", "r²SCAN+U single point with independent-particle optics (20 atoms, 192 k-points, 48-point k-mesh for the optics, 184 bands, k·p interpolation between the k-points, spin-polarised): 43 s on 16 vCPUs (AMD EPYC).", "r²SCAN+U single point with independent-particle optics (20 atoms, 192 k-points, 1 k-point for the optics, 64 empty bands, spin-polarised): 29 s on 16 vCPUs (AMD EPYC).", "Together these used 40 vCPU-minutes."]}}